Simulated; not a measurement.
{"formula": "TiNb3N4", "space_group": "Pm-3m", "property": "orbital make-up of the electronic states", "method": {"name": "r²SCAN, with Löwdin's projections of the states", "program": "our DFT code", "known_error": "In our tests on 61 crystals, our DFT code and VASP agreed within 0.05 eV on a centre and 1 point on a share nine times in ten, but another choice of orbitals often changes a share by 10 to 60% of itself, and typically moves a centre by 0.1 eV, or by 0.3 for an early metal's d and 0.7 for a metal's p."}, "notes": ["Our DFT code projects the states on free atoms' orbitals, made orthogonal by Löwdin's method, and our own script averages over energy, so counts and shares are approximate.", "A shell's centre is the mean energy of the middle 80% of its filled states, over all its element's atoms, and its marks are the means around their 10% and 90% points. Its count includes its share of the bonds, so a formally empty shell has one too.", "What a shell has below the lowest energy that is counted, as in the 2s bands of N, O and F, is left out, so its count can be short.", "Energies are from the Fermi level, and states are counted down to −12 eV. A shell may have gaps between its marks, so its centre is a mean and needn't be a level. Weight in a distant band can pull a mark far out, and the centre too.", "Densities of states are of both spins, and are converged to about 5%, except beside narrow peaks and in dips. Those at the Fermi level are averaged over about 0.1 eV, so beside a steep edge they take in its tail.", "The rest of the states lies in shells that aren't named, such as most elements' outer s, or in no orbital, as between the atoms. Most metals' empty p shells aren't projected on, so their neighbours' counts and shares take in part of that weight."], "values": {"filled_shells": {"Ti 3d": {"electrons_per_atom": 2.5, "centre_eV": -3.62, "lower_mark_eV": -6.8, "upper_mark_eV": -0.3}, "Nb 4d": {"electrons_per_atom": 3.5, "centre_eV": -4.55, "lower_mark_eV": -7.7, "upper_mark_eV": -0.5}, "N 2p": {"electrons_per_atom": 4.1, "centre_eV": -6.18, "lower_mark_eV": -7.9, "upper_mark_eV": -3.5}}, "states_at_the_fermi_level_per_eV_per_atom": 0.46, "mean_states_per_eV_per_atom_in_ranges_from_the_fermi_level": {"−1.5 to 0 eV": 0.36, "−0.3 to 0 eV": 0.46, "0 to 0.3 eV": 0.47, "0 to 1.5 eV": 0.66}, "shares_at_the_fermi_level_percent": {"Nb 4d": 59, "Ti 3d": 22, "N 2p": 16, "the rest": 4}, "states_at_the_fermi_level_per_eV_per_atom_of_its_element": {"Ti 3d": 0.83, "Nb 4d": 0.72, "N 2p": 0.14}}, "structure": {"cell": {"a": 4.373}, "sites": [["Ti", "1a", 0, 0, 0], ["Nb", "3c", 0, 0.5, 0.5], ["N", "1b", 0.5, 0.5, 0.5], ["N", "3d", 0.5, 0, 0]], "relaxed_in": "r²SCAN", "starting_structure": "an ordered model of a disordered alloy, made by putting other elements into a structure from the Materials Project or the Crystallography Open Database and relaxing it with the learned potential PET-OMat"}, "ground_state": {"method": "r²SCAN", "program": "our DFT code", "energy_above_hull_meV_per_atom": 178, "magnetic_order": "none"}, "notes_on_the_results": {"notes": ["Within 1.5 eV of the Fermi level the density of states, per eV and atom and averaged over about 0.1 eV, is highest (1.05) at the upper end of that range. Within 1.5 eV of the Fermi level it is lowest (0.29) at the lower end of that range."]}, "run_times": {"this_property": ["Our DFT code, r²SCAN single point with density of states (8 atoms, 8×8×8 k-mesh, 15×15×15 k-mesh for the density of states): 12 s on 4 vCPUs (AMD EPYC)."]}}